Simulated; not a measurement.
{"formula": "Fr2RbYbF6", "space_group": "Fm-3m", "property": "refractive index and optical absorption", "method": {"name": "r²SCAN by independent particles, moved to HSE06's gap, without excitons, local fields, phonons or spin–orbit coupling", "program": "dft", "known_error": "We have no test on compounds of ytterbium, and in our tests on 54 other crystals with direct gaps over 1.2 eV, it missed the refractive index measured below the gap by 3% on average."}, "notes": ["Spin–orbit coupling, which is left out, splits a partly filled f shell, and may change the gap and this spectrum markedly.", "The onsets share the error of HSE06's gap. We have no test on such magnets, and in our tests on 44 magnetic insulators of 3d metals HSE06 missed the measured gap by 0.7 eV on average.", "The remaining notes are on the crystal's structure and ground state.", "Nearly all the compounds of Fr from which the hull is built are copies of like elements' compounds, so a missing competing phase is likelier than usual.", "r²SCAN binds trivalent Yb too weakly, by about 0.6 eV for each Yb atom beyond its usual error, and divalent YbCl₂ by 0.4, in our tests against measurement. It also puts Yb's filled 4f levels too high, which narrows the gap of a compound of divalent Yb or closes it.", "Beside the open 4f shell of trivalent Ce, Eu or Yb, the gap in r²SCAN usually opens at the 4f levels, and was 4 to 8 times too narrow in our tests on five oxides.", "With spin–orbit coupling a gap in r²SCAN is usually too narrow, so it needn't be nearer the real one than the gap without.", "r²SCAN can choose the wrong magnetic order, or give one to a crystal that really has none."], "caution": "Some of these results are doubtful; see the notes after them.", "structure": {"cell": {"a": 9.647}, "sites": [["Fr", "8c", 0.25, 0.25, 0.25], ["Rb", "4a", 0, 0, 0], ["Yb", "4b", 0.5, 0.5, 0.5], ["F", "24e", 0.2784, 0, 0]], "relaxed_in": "r²SCAN", "starting_structure": "a guess, made by putting other elements into another crystal's structure, with its cell estimated from like compounds, by learned potentials and a fit to DFT's volumes"}, "values": {"refractive_index_at_long_wavelengths": 1.42, "electronic_permittivity": 2.03, "refractive_index_at_589_nm": 1.43, "abbe_number": 150, "onset_of_direct_absorption_at_1_per_μm_eV": 9.09, "onset_above_band_gap_eV": 2.31, "onset_of_direct_absorption_at_10_per_μm_eV": 10.22, "direct_absorption_at_589_nm_per_μm": 0, "efficiency_of_an_ideal_solar_cell_0.5_μm_thick_by_direct_absorption_percent": 0.0}, "ground_state": {"method": "r²SCAN", "program": "dft", "energy_above_hull_meV_per_atom": 0, "magnetic_order": "ferromagnetic", "kind_of_order_is_decided_in_this_method": false}, "notes_on_the_results": {"notes": ["The shift to HSE06's gap, of 5.56 eV, is probably set by d or f levels. It would then be false for the other transitions, and this spectrum far from the real one.", "Every transition is moved up by 5.56 eV, which makes the least direct gap 6.79 eV, as in HSE06. That is also its band gap, to within 0.02 eV.", "The transition across r²SCAN's least direct gap, at L, is forbidden or nearly so: its Kane energy 2|p|²/m is under 0.01 eV. No transition at that point up to 3.0 eV higher has a mean Kane energy of 1 eV.", "Direct absorption that is under 1 per μm, but can still matter in a thick piece, begins at the least direct gap of 6.79 eV.", "Some polarisation reaches 1 per μm at 9.08 eV, and each has done so by 9.62 eV. But they don't all reach it at once until 10.16 eV.", "Up to 14 eV, the mean ε₂, smoothed by 0.1 eV, has a peak of 0.21 at 10.4 eV.", "The shift exceeds the gap that it corrects, so the strength of the absorption near the edge is uncertain. Where that absorption is strong, the index is uncertain too, even at long wavelengths. In a magnet one shift for all transitions is crude, and those within an ion's own shell, which colour many such crystals, are missing. Its magnetic order, with its orbitals, has less symmetry than the given structure, and so adds to any difference between polarisations. Domains, or warmth, would average that part out. r²SCAN misplaces the f levels of Yb, so the transitions from or to them are unreliable.", "The remaining notes are on the crystal's structure and ground state.", "The magnetic order is undecided, since the lowest states are too close to rank with confidence.", "A distortion to a lower symmetry shifts atoms by up to 0.02 Å, which is averaged out in the structure that is given."]}, "run_times": {"this_property": ["HSE06 single point with band energies (10 atoms, 3×3×3 k-mesh, bands at 4 k-points, spin-polarised): 3.3 min on 16 vCPUs (Intel Xeon).", "r²SCAN single point with independent-particle optics, 2 runs (10 atoms, 6×6×6 k-mesh, spin-polarised): 79 s (1 k-point for the optics, 20 empty bands) and 18 min (48 empty bands, k·p interpolation between the k-points) on 4 vCPUs (AMD EPYC).", "Together these used 2.2 vCPU-hours."]}}